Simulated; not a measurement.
{"material": "amorphous Ga₀.₈Hf₀.₂O₁.₆ on GaN", "family": "amorphous insulators on GaN and silicon carbide", "design": {"channel": "GaN", "host": "Ga", "guest": "Hf", "share": 0.2, "nitrogen": 0}, "what": "one cell of amorphous Ga₀.₈Hf₀.₂O₁.₆", "formula": "Ga36Hf9O72", "method": "Quenched from the melt with the learned potential PET-MAD, which also gave the vibrations, and relaxed with its cell in r²SCAN (our DFT code). The gap with vibrations is from one snapshot, so its difference from the gap at rest is noisy. A gap is at Γ. It passes over one filled level for every 20 anions, and up to as many empty ones that are spread over fewer than ten atoms. The optical permittivity is from r²SCAN in VASP.", "check_against_measurements": {"summary": "Barriers for holes were compared with 18 photoemission values from three groups, mostly of simple oxides on GaN. A change of insulator within one group's values was 0.63 eV off, against 1.03 eV for predicting no change, but among the metal oxides alone it was hardly better than predicting no change. Barriers for electrons failed the same check (1.6 eV off, no better than no change), and oxynitrides, the interface's own dipole and the other properties are unchecked.", "properties": {"barrier for holes": {"bar": "missed, with an error in a change of 0.63 eV, where 0.5 was allowed and predicting no change gives 1.03", "least_change_taken_as_resolved": "0.65 eV"}}, "failed": {"barrier for electrons": "an error in a change of 1.63 eV, against a bar of 0.50 and 1.60 for predicting no change"}}, "known_limit": "Against 12 measured cases on GaN and SiC, ten of this method's conduction edges were within about 0.8 eV, as often high as low. MgO's was about 3 eV too low, and that of an oxide of Al and Ti 1.5 eV too high. So a change in the barrier for electrons between insulators was no better than predicting none.", "caveats": ["By our own rule, a cell is partly crystallised if its cations' strongest Bragg peak is over half a perfect crystal's. Glassy ones have 0.15 to 0.4 of it, and some lie between.", "The hybrid's gaps of these glasses can miss those of real films by about 2 eV either way. Silica's is 9.9 eV against a measured 8.9 (Afanas'ev and Stesmans, 2000), and MgO's barriers on GaN are 2.3 eV for holes and 0.1 for electrons, against a measured 1.2 and 2.8 (Supardan and colleagues, 2019)."], "quench_ps": 14.7, "partly_crystallised": false, "density_g_cm3": 5.917, "optical_permittivity_zz": 3.505, "gap_ev": {"r2scan": 3.081, "hse06": 4.217, "dielectric_dependent_pbe0": 5.309, "dielectric_dependent_pbe0_with_vibrations": 4.988}, "cations": {"Ga": {"anions_around": 4.472, "median_bond_angstrom": 1.892}, "Hf": {"anions_around": 6.222, "median_bond_angstrom": 2.113}}, "largest_force_left_ev_angstrom": 0.023, "structure_from_learned_potential": {"lattice_angstrom": [[11.412, 0.0, 0.0], [0.0, 11.412, 0.0], [0.0, 0.0, 11.412]], "sites_fractional": [["O", 0.4667, 0.234, 0.1672], ["O", 0.1704, 0.2674, 0.5741], ["O", 0.0106, 0.5481, 0.6324], ["O", 0.0734, 0.8213, 0.5684], ["Ga", 0.9287, 0.2202, 0.8691], ["O", 0.9551, 0.9704, 0.7464], ["O", 0.4218, 0.0389, 0.9067], ["Ga", 0.8265, 0.0396, 0.6896], ["Ga", 0.3743, 0.3859, 0.7495], ["Ga", 0.1216, 0.0923, 0.9824], ["O", 0.2224, 0.5767, 0.5401], ["Ga", 0.1905, 0.1735, 0.7093], ["Ga", 0.7891, 0.3163, 0.261], ["O", 0.1812, 0.1414, 0.3808], ["Ga", 0.3915, 0.647, 0.2578], ["O", 0.3382, 0.3083, 0.3378], ["Ga", 0.0712, 0.2613, 0.3592], ["Ga", 0.385, 0.2053, 0.9207], ["Ga", 0.8507, 0.5764, 0.6109], ["Ga", 0.4311, 0.8833, 0.4361], ["O", 0.0687, 0.4088, 0.4289], ["O", 0.6062, 0.7152, 0.7143], ["O", 0.9353, 0.382, 0.8517], ["O", 0.9588, 0.1396, 0.01], ["Ga", 0.1386, 0.4359, 0.5814], ["Ga", 0.7496, 0.8402, 0.9979], ["O", 0.6812, 0.7212, 0.0955], ["O", 0.3532, 0.0208, 0.2305], ["O", 0.0917, 0.5413, 0.1743], ["O", 0.3444, 0.851, 0.0607], ["O", 0.7388, 0.0319, 0.9699], ["Ga", 0.1012, 0.9082, 0.7259], ["O", 0.4452, 0.5376, 0.3621], ["Hf", 0.4765, 0.3891, 0.2606], ["Hf", 0.8634, 0.5566, 0.8843], ["O", 0.1542, 0.427, 0.9969], ["Ga", 0.6413, 0.57, 0.0508], ["Ga", 0.1308, 0.6052, 0.0194], ["O", 0.0905, 0.1978, 0.8355], ["O", 0.5449, 0.5714, 0.9175], ["O", 0.5862, 0.8612, 0.9384], ["O", 0.4242, 0.7414, 0.5311], ["O", 0.5695, 0.9736, 0.4024], ["O", 0.5798, 0.5255, 0.5665], ["O", 0.1312, 0.9919, 0.1251], ["Ga", 0.6541, 0.2665, 0.7268], ["Hf", 0.2559, 0.8809, 0.2207], ["O", 0.4744, 0.6327, 0.1208], ["O", 0.2463, 0.7028, 0.2814], ["O", 0.4775, 0.9464, 0.5986], ["O", 0.2617, 0.1727, 0.0313], ["O", 0.9082, 0.236, 0.3628], ["Hf", 0.2988, 0.1756, 0.2119], ["Ga", 0.0152, 0.8779, 0.1322], ["Hf", 0.5204, 0.8133, 0.0997], ["O", 0.6593, 0.2669, 0.5634], ["Hf", 0.4078, 0.564, 0.5362], ["O", 0.1345, 0.2727, 0.2094], ["O", 0.0344, 0.5871, 0.8922], ["O", 0.8142, 0.4788, 0.4908], ["O", 0.8719, 0.4466, 0.2453], ["Ga", 0.3013, 0.6713, 0.8083], ["Ga", 0.4072, 0.5121, 0.0033], ["O", 0.0513, 0.8372, 0.2907], ["Ga", 0.6871, 0.936, 0.299], ["O", 0.5812, 0.1223, 0.72], ["O", 0.8045, 0.1882, 0.7682], ["O", 0.1659, 0.7434, 0.7526], ["O", 0.8704, 0.9086, 0.0884], ["O", 0.7085, 0.9383, 0.7419], ["O", 0.7713, 0.0608, 0.5363], ["O", 0.6207, 0.9372, 0.1575], ["O", 0.6419, 0.3572, 0.3384], ["O", 0.8436, 0.738, 0.6017], ["Ga", 0.7523, 0.7844, 0.732], ["Ga", 0.6638, 0.4098, 0.4939], ["Ga", 0.9355, 0.4912, 0.3795], ["Ga", 0.8681, 0.0866, 0.4095], ["O", 0.4014, 0.5709, 0.7248], ["O", 0.1977, 0.4349, 0.7388], ["Ga", 0.6006, 0.2679, 0.071], ["Ga", 0.3178, 0.2618, 0.4933], ["O", 0.3385, 0.4577, 0.1547], ["Ga", 0.1809, 0.4105, 0.1501], ["O", 0.1705, 0.9663, 0.8773], ["Ga", 0.0902, 0.6745, 0.2619], ["O", 0.5563, 0.3873, 0.759], ["O", 0.7473, 0.232, 0.1281], ["O", 0.3703, 0.3914, 0.578], ["Ga", 0.3208, 0.9169, 0.9135], ["Hf", 0.9386, 0.8153, 0.4437], ["O", 0.8119, 0.7384, 0.8782], ["Ga", 0.824, 0.0782, 0.0984], ["O", 0.2846, 0.6177, 0.9571], ["O", 0.9865, 0.6456, 0.3892], ["Hf", 0.5981, 0.0281, 0.8717], ["O", 0.5756, 0.4256, 0.1111], ["O", 0.2692, 0.9111, 0.408], ["O", 0.3829, 0.8116, 0.8028], ["O", 0.5606, 0.2032, 0.9346], ["Ga", 0.1581, 0.0075, 0.4751], ["O", 0.9923, 0.9933, 0.4526], ["O", 0.7895, 0.8395, 0.3717], ["O", 0.102, 0.7483, 0.0947], ["Ga", 0.092, 0.4225, 0.8549], ["O", 0.1805, 0.0274, 0.6364], ["Ga", 0.4821, 0.8081, 0.6732], ["Ga", 0.1168, 0.6748, 0.6144], ["O", 0.7829, 0.5055, 0.017], ["O", 0.4269, 0.1523, 0.4959], ["O", 0.7987, 0.0551, 0.2667], ["Hf", 0.5737, 0.0887, 0.5443], ["O", 0.4413, 0.8054, 0.2776], ["O", 0.7614, 0.5359, 0.7403], ["O", 0.3806, 0.376, 0.9171], ["O", 0.335, 0.2202, 0.7626], ["Ga", 0.5844, 0.551, 0.7536]]}, "structure_after_r2scan": {"lattice_angstrom": [[11.045, 0.164, 0.315], [0.164, 11.662, -0.075], [0.315, -0.075, 11.489]], "sites_fractional": [["O", 0.482, 0.232, 0.1604], ["O", 0.1663, 0.2705, 0.5809], ["O", 0.9909, 0.5522, 0.6484], ["O", 0.0463, 0.8269, 0.6004], ["Ga", 0.9386, 0.1903, 0.8441], ["O", 0.97, 0.0369, 0.7486], ["O", 0.4297, 0.0419, 0.9109], ["Ga", 0.8223, 0.0498, 0.6809], ["Ga", 0.3694, 0.3919, 0.7438], ["Ga", 0.1279, 0.0912, 0.9889], ["O", 0.2081, 0.5868, 0.5586], ["Ga", 0.2133, 0.1703, 0.6997], ["Ga", 0.7971, 0.324, 0.2672], ["O", 0.1836, 0.1483, 0.383], ["Ga", 0.3897, 0.6536, 0.2638], ["O", 0.3543, 0.3046, 0.3373], ["Ga", 0.071, 0.2685, 0.3686], ["Ga", 0.3858, 0.2162, 0.9163], ["Ga", 0.8303, 0.5783, 0.5992], ["Ga", 0.4352, 0.8835, 0.4368], ["O", 0.0721, 0.4135, 0.4387], ["O", 0.6018, 0.7167, 0.7156], ["O", 0.9483, 0.3554, 0.8267], ["O", 0.9608, 0.1318, 0.9975], ["Ga", 0.131, 0.4425, 0.5928], ["Ga", 0.7696, 0.8045, 0.9894], ["O", 0.6899, 0.6997, 0.0848], ["O", 0.3542, 0.0256, 0.2283], ["O", 0.1046, 0.5428, 0.1825], ["O", 0.3516, 0.8535, 0.0648], ["O", 0.6963, 0.0914, 0.0086], ["Ga", 0.1032, 0.923, 0.7324], ["O", 0.429, 0.5367, 0.3595], ["Hf", 0.4845, 0.3942, 0.2486], ["Hf", 0.8832, 0.5249, 0.8504], ["O", 0.1129, 0.4194, 0.0069], ["Ga", 0.65, 0.5513, 0.0372], ["Ga", 0.1044, 0.591, 0.0178], ["O", 0.1176, 0.2016, 0.8394], ["O", 0.5413, 0.5645, 0.917], ["O", 0.6125, 0.8671, 0.9469], ["O", 0.4187, 0.7436, 0.5302], ["O", 0.5645, 0.9882, 0.3965], ["O", 0.576, 0.531, 0.5621], ["O", 0.1274, 0.9836, 0.1202], ["Ga", 0.6306, 0.2591, 0.7407], ["Hf", 0.2527, 0.8922, 0.2255], ["O", 0.4745, 0.6256, 0.1249], ["O", 0.2405, 0.7174, 0.2634], ["O", 0.4847, 0.939, 0.595], ["O", 0.264, 0.1756, 0.034], ["O", 0.9065, 0.2348, 0.3699], ["Hf", 0.3109, 0.1815, 0.2113], ["Ga", 0.003, 0.8783, 0.1289], ["Hf", 0.5308, 0.8024, 0.1037], ["O", 0.6436, 0.2635, 0.5695], ["Hf", 0.3991, 0.5701, 0.5358], ["O", 0.1402, 0.2754, 0.2181], ["O", 0.0391, 0.5884, 0.8779], ["O", 0.8123, 0.4742, 0.485], ["O", 0.8928, 0.4419, 0.2455], ["Ga", 0.2927, 0.6778, 0.8224], ["Ga", 0.399, 0.511, 0.0007], ["O", 0.0472, 0.8472, 0.2857], ["Ga", 0.6943, 0.9368, 0.3024], ["O", 0.5829, 0.1061, 0.7193], ["O", 0.7874, 0.1849, 0.7742], ["O", 0.1634, 0.7596, 0.764], ["O", 0.8676, 0.9149, 0.0543], ["O", 0.7345, 0.9366, 0.7564], ["O", 0.7687, 0.0601, 0.5318], ["O", 0.6335, 0.913, 0.1666], ["O", 0.6414, 0.364, 0.3425], ["O", 0.8307, 0.7348, 0.5903], ["Ga", 0.7498, 0.7808, 0.7322], ["Ga", 0.6571, 0.403, 0.5008], ["Ga", 0.944, 0.4988, 0.3767], ["Ga", 0.8756, 0.0846, 0.4041], ["O", 0.3938, 0.5798, 0.7259], ["O", 0.1966, 0.4322, 0.7417], ["Ga", 0.6231, 0.2464, 0.0594], ["Ga", 0.318, 0.2726, 0.4904], ["O", 0.341, 0.4405, 0.1441], ["Ga", 0.1773, 0.4061, 0.1465], ["O", 0.1765, 0.9714, 0.8795], ["Ga", 0.0809, 0.6828, 0.2501], ["O", 0.5427, 0.3942, 0.7471], ["O", 0.765, 0.2364, 0.1433], ["O", 0.3662, 0.4005, 0.5702], ["Ga", 0.3297, 0.9206, 0.9211], ["Hf", 0.9423, 0.8188, 0.4517], ["O", 0.8249, 0.7213, 0.8578], ["Ga", 0.8275, 0.0827, 0.0987], ["O", 0.2709, 0.616, 0.9666], ["O", 0.9853, 0.6522, 0.3881], ["Hf", 0.6097, 0.0298, 0.8777], ["O", 0.5938, 0.4124, 0.1018], ["O", 0.2687, 0.9131, 0.4098], ["O", 0.3863, 0.8096, 0.8137], ["O", 0.5592, 0.2254, 0.9115], ["Ga", 0.1648, 0.0223, 0.4778], ["O", 0.9988, 0.9947, 0.4606], ["O", 0.7917, 0.8471, 0.3852], ["O", 0.0437, 0.7287, 0.0941], ["Ga", 0.112, 0.3677, 0.8616], ["O", 0.1946, 0.0259, 0.6358], ["Ga", 0.4748, 0.8058, 0.6706], ["Ga", 0.095, 0.68, 0.6462], ["O", 0.7994, 0.4967, 0.9927], ["O", 0.4041, 0.1472, 0.5195], ["O", 0.8208, 0.0404, 0.2606], ["Hf", 0.5653, 0.0908, 0.5465], ["O", 0.4481, 0.8034, 0.2823], ["O", 0.7496, 0.5291, 0.7319], ["O", 0.3558, 0.382, 0.9127], ["O", 0.3511, 0.2246, 0.7574], ["Ga", 0.5762, 0.5536, 0.7503]]}, "run_times": ["r²SCAN and HSE06 on the channel's crystal in our DFT code (4 atoms): 11 s on 16 vCPUs (Intel Xeon).", "melt, quench and vibrations of the glass with PET-MAD, 6 runs (117 atoms): 2,492 to 3,789 s each on 4 vCPUs (AMD EPYC).", "r²SCAN relaxation of the glass in our DFT code, 6 runs (117 atoms): 137 to 521 s each on 16 vCPUs (AMD EPYC, Intel Xeon).", "levels of the glass in our DFT code, once with HSE06 and twice with dielectric-dependent PBE0, 6 runs (117 atoms): 489 to 868 s each on 16 vCPUs (AMD EPYC).", "melt and quench of the insulator on the channel with PET-MAD, 10 runs (294 atoms): 1,114 to 2,622 s each on 16 vCPUs (AMD EPYC).", "r²SCAN relaxation of the stack in our DFT code, 10 runs (384 atoms): 369 to 1,720 s each on 16 vCPUs (AMD EPYC, Intel Xeon)."]}